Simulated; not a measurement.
{"formula": "Bi3SeCl7", "space_group": "P3m1", "property": "spin–orbit splittings at the band edges", "method": {"name": "r²SCAN with spin–orbit coupling", "program": "dft", "known_error": "In our tests on 11 semiconductors with no atom heavier than tellurium, r²SCAN's split-off energies were typically 5% under the measured ones (in Carrier and Wei, arXiv:cond-mat/0403409), while its gaps are usually too narrow, and its spin splittings have had only one test against measurement (Sakano et al., arXiv:1205.3005)."}, "notes": ["The bands, and so the gap, were made self-consistent with spin–orbit coupling, with no atom moved.", "Coordinates of k are in the reciprocal axes of the conventional cell.", "The remaining notes are on the crystal's structure and ground state.", "Without spin–orbit coupling, the gap in r²SCAN+rVV10 of a compound of Pb, Bi or Po can be far wider than the real one, as it is in PbTe and Bi₂Te₃.", "With spin–orbit coupling a gap in r²SCAN+rVV10 is usually too narrow, so it needn't be nearer the real one than the gap without."], "values": {"r²SCAN_gap_without_the_coupling_eV": 2.77, "r²SCAN_gap_with_the_coupling_eV": 2.01, "valence_top_at": "H", "conduction_bottom_at": "near k = (0.02, 0, 0.5)", "valence_spin_splitting_meV": 79, "conduction_spin_splitting_meV": 10, "conduction_spin_splitting_coefficient_α_eV_Å": 0.27}, "structure": {"cell": {"a": 8.029, "c": 6.048}, "sites": [["Bi", "3d", 0.1632, 0.8368, 0], ["Se", "1a", 0, 0, 0.2746], ["Cl", "1b", "1/3", "2/3", 0.7179], ["Cl", "3d", 0.4957, 0.5043, 0.243], ["Cl", "3d", 0.8366, 0.1634, 0.7471]], "relaxed_in": "r²SCAN+rVV10", "starting_structure": "a calculated one from the Alexandria database"}, "ground_state": {"method": "r²SCAN+rVV10", "program": "dft", "energy_above_hull_meV_per_atom": 40, "magnetic_order": "none"}, "notes_on_the_results": {"notes": ["Without the coupling, the valence edge at H has three levels within 288 meV. With it, the second pair of levels there lies 151 meV lower than the first, and the third 334 meV lower. The closest fit to one threefold level has a split-off energy of 85 meV. That doesn't count as a value, since the fit misses one of the levels by 11 meV.", "Without the coupling, the conduction edge at A has three levels within 809 meV. With it, the second pair of levels there lies 949 meV higher than the first, and the third 1.21 eV higher. The closest fit to one threefold level has a split-off energy of 742 meV. That doesn't count as a value, since levels so far apart may be unrelated, and fit by chance.", "Spins at the valence edge: the band's two branches lie 79 meV apart, with their spins along [0 0 1]. The edge is a valley away from the k-points at which time reversal makes them meet, so it has no linear coefficient. Of such points the band comes nearest to the edge at L, 76 meV lower, near which its branches part by 2αk, with α of 0.18 eV Å roughly across [0 0 1] and next to nothing along it.", "Spins at the conduction edge: the band's two branches lie 10 meV apart. The edge lies 0.019 Å⁻¹ from A, where time reversal makes them meet, and 2.4 meV lower than the band there. Near A they part by 2αk, with a linear coefficient α of 0.27 eV Å across [0 0 1] and next to nothing along it. The spins circle round the point at right angles to k, in Rashba's pattern. Their component along any one axis makes up at most 50% of their squared length, with each direction of k weighted by its splitting squared. Rashba's pattern makes up 100% of the spins' squared length, with the same weights."]}, "run_times": {"this_property": ["r²SCAN single point, 2 runs (11 atoms): 8 s (36 k-points) and 27 s (150 k-points) on 4 vCPUs (Intel Xeon).", "r²SCAN single point with band energies, 3 runs (11 atoms, 36 k-points): from 12 s (bands at 9 k-points) to 26 s (bands at 58 k-points) on 4 vCPUs (Intel Xeon), summing to 58 s.", "r²SCAN+SOC single point with band energies (11 atoms, 36 k-points, with a search for the band edges over many further k-points): 20 s on 16 vCPUs (AMD EPYC).", "Together these used 12 vCPU-minutes."]}}